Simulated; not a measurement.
{"formula": "C11H16ClN3O6S2", "space_group": "P-1", "property": "electric field gradients and quadrupole couplings", "method": {"name": "r²SCAN+rVV10", "program": "dft", "known_error": "In our tests on 74 crystals, 83 quadrupole couplings of various elements lay typically 10% from the measured ones, and within 25% four times in five, though small ones can be far off."}, "notes": ["The gradients are for atoms at rest. Vzz is the tensor's principal value of largest size. A coupling is the size of eQVzz/h, for the isotope's tabulated quadrupole moment Q (Stone, IAEA, INDC(NDS)-0833, 2021). A site's number counts its element's sites in the structure's order.", "Our tests had no ²H, and no ¹⁴N in a molecule. Where water or a CH₃, NH₃ or NH₄ group turns, a measured coupling is an average, and can be far smaller.", "The remaining notes are on the crystal's structure and ground state.", "In a crystal of molecules, the gap in r²SCAN+rVV10 was typically 35 to 45% narrower than by G₀W₀ in our tests."], "caution": "Some of these results are doubtful; see the notes after them.", "structure": {"cell": {"a": 6.629, "b": 9.686, "c": 12.726, "alpha": 86.7, "beta": 77.45, "gamma": 71.22}, "sites": [["C", "2i", 0.0024, 0.2681, 0.1364], ["C", "2i", 0.0489, 0.4352, 0.8263], ["C", "2i", 0.1302, 0.0869, 0.5048], ["C", "2i", 0.1312, 0.4545, 0.195], ["C", "2i", 0.1598, 0.3099, 0.1752], ["C", "2i", 0.1729, 0.9362, 0.5522], ["C", "2i", 0.1761, 0.6188, 0.8884], ["C", "2i", 0.1986, 0.4752, 0.8711], ["C", "2i", 0.2228, 0.0123, 0.1246], ["C", "2i", 0.3101, 0.4918, 0.4733], ["C", "2i", 0.4973, 0.515, 0.3905], ["H", "2i", 0.0251, 0.1684, 0.5661], ["H", "2i", 0.1019, 0.8969, 0.8984], ["H", "2i", 0.1927, 0.9084, 0.1314], ["H", "2i", 0.1908, 0.5972, 0.5035], ["H", "2i", 0.2066, 0.0393, 0.288], ["H", "2i", 0.2502, 0.4832, 0.2279], ["H", "2i", 0.2408, 0.9297, 0.6238], ["H", "2i", 0.2311, 0.4279, 0.4387], ["H", "2i", 0.2822, 0.1108, 0.4738], ["H", "2i", 0.287, 0.8536, 0.4932], ["H", "2i", 0.2946, 0.6461, 0.9225], ["H", "2i", 0.341, 0.0126, 0.0499], ["H", "2i", 0.3312, 0.2611, 0.646], ["H", "2i", 0.3891, 0.5904, 0.6429], ["H", "2i", 0.4345, 0.1409, 0.7419], ["H", "2i", 0.437, 0.584, 0.3258], ["O", "2i", 0.0262, 0.098, 0.4154], ["O", "2i", 0.0975, 0.7334, 0.2605], ["O", "2i", 0.0958, 0.1641, 0.8869], ["O", "2i", 0.3894, 0.4106, 0.5615], ["O", "2i", 0.438, 0.2078, 0.3008], ["O", "2i", 0.4345, 0.8457, 0.8945], ["N", "2i", 0.0189, 0.127, 0.1259], ["N", "2i", 0.3051, 0.1905, 0.7067], ["N", "2i", 0.3171, 0.0295, 0.2152], ["S", "2i", 0.0782, 0.2545, 0.7931], ["S", "2i", 0.3937, 0.1763, 0.2007], ["Cl", "2i", 0.4189, 0.3438, 0.9069]], "relaxed_in": "r²SCAN+rVV10", "starting_structure": "a measured one from the Crystallography Open Database"}, "values": {"sites": {"C1": {"Vzz_1e21_V_per_m2": 2.64, "asymmetry": 0.76}, "C2": {"Vzz_1e21_V_per_m2": 1.18, "asymmetry": 0.72}, "C3": {"Vzz_1e21_V_per_m2": 4.11, "asymmetry": 0.19}, "C4": {"Vzz_1e21_V_per_m2": 3.21, "asymmetry": 0.23}, "C5": {"Vzz_1e21_V_per_m2": 1.37, "asymmetry": 0.58}, "C6": {"Vzz_1e21_V_per_m2": 4.08, "asymmetry": 0.24}, "C7": {"Vzz_1e21_V_per_m2": 1.47, "asymmetry": 0.48}, "C8": {"Vzz_1e21_V_per_m2": -3.33, "asymmetry": 0.46}, "C9": {"Vzz_1e21_V_per_m2": -3.63, "asymmetry": 0.86}, "C10": {"Vzz_1e21_V_per_m2": 3.97, "asymmetry": 0.19}, "C11": {"Vzz_1e21_V_per_m2": 4.01, "asymmetry": 0.19}, "H1": {"Vzz_1e21_V_per_m2": 2.57, "asymmetry": 0.07, "isotope": "2H", "quadrupole_coupling_size_MHz": 0.178, "highest_NQR_line_MHz": 0.136}, "H2": {"Vzz_1e21_V_per_m2": 3.44, "asymmetry": 0.2, "isotope": "2H", "quadrupole_coupling_size_MHz": 0.238, "highest_NQR_line_MHz": 0.19}, "H3": {"Vzz_1e21_V_per_m2": 2.71, "asymmetry": 0.05, "isotope": "2H", "quadrupole_coupling_size_MHz": 0.188, "highest_NQR_line_MHz": 0.143}, "H4": {"Vzz_1e21_V_per_m2": 2.59, "asymmetry": 0.07, "isotope": "2H", "quadrupole_coupling_size_MHz": 0.179, "highest_NQR_line_MHz": 0.137}, "H5": {"Vzz_1e21_V_per_m2": 2.64, "asymmetry": 0.17, "isotope": "2H", "quadrupole_coupling_size_MHz": 0.182, "highest_NQR_line_MHz": 0.145}, "H6": {"Vzz_1e21_V_per_m2": 2.85, "asymmetry": 0.05, "isotope": "2H", "quadrupole_coupling_size_MHz": 0.197, "highest_NQR_line_MHz": 0.15}, "H7": {"Vzz_1e21_V_per_m2": 2.66, "asymmetry": 0.08, "isotope": "2H", "quadrupole_coupling_size_MHz": 0.184, "highest_NQR_line_MHz": 0.142}, "H8": {"Vzz_1e21_V_per_m2": 2.71, "asymmetry": 0.08, "isotope": "2H", "quadrupole_coupling_size_MHz": 0.187, "highest_NQR_line_MHz": 0.144}, "H9": {"Vzz_1e21_V_per_m2": 2.69, "asymmetry": 0.06, "isotope": "2H", "quadrupole_coupling_size_MHz": 0.186, "highest_NQR_line_MHz": 0.142}, "H10": {"Vzz_1e21_V_per_m2": 2.59, "asymmetry": 0.08, "isotope": "2H", "quadrupole_coupling_size_MHz": 0.179, "highest_NQR_line_MHz": 0.138}, "H11": {"Vzz_1e21_V_per_m2": 2.83, "asymmetry": 0.09, "isotope": "2H", "quadrupole_coupling_size_MHz": 0.196, "highest_NQR_line_MHz": 0.151}, "H12": {"Vzz_1e21_V_per_m2": 2.63, "asymmetry": 0.05, "isotope": "2H", "quadrupole_coupling_size_MHz": 0.182, "highest_NQR_line_MHz": 0.138}, "H13": {"Vzz_1e21_V_per_m2": 3.03, "asymmetry": 0.17, "isotope": "2H", "quadrupole_coupling_size_MHz": 0.21, "highest_NQR_line_MHz": 0.166}, "H14": {"Vzz_1e21_V_per_m2": 2.59, "asymmetry": 0.07, "isotope": "2H", "quadrupole_coupling_size_MHz": 0.179, "highest_NQR_line_MHz": 0.137}, "H15": {"Vzz_1e21_V_per_m2": 3.2, "asymmetry": 0.18, "isotope": "2H", "quadrupole_coupling_size_MHz": 0.221, "highest_NQR_line_MHz": 0.176}, "H16": {"Vzz_1e21_V_per_m2": 2.65, "asymmetry": 0.09, "isotope": "2H", "quadrupole_coupling_size_MHz": 0.183, "highest_NQR_line_MHz": 0.141}, "O1": {"Vzz_1e21_V_per_m2": -18.4, "asymmetry": 0.84, "isotope": "17O", "quadrupole_coupling_size_MHz": 11.4, "highest_NQR_line_MHz": 3.09}, "O2": {"Vzz_1e21_V_per_m2": 11.7, "asymmetry": 0.19, "isotope": "17O", "quadrupole_coupling_size_MHz": 7.24, "highest_NQR_line_MHz": 2.16}, "O3": {"Vzz_1e21_V_per_m2": 12.0, "asymmetry": 0.1, "isotope": "17O", "quadrupole_coupling_size_MHz": 7.44, "highest_NQR_line_MHz": 2.23}, "O4": {"Vzz_1e21_V_per_m2": -19.0, "asymmetry": 0.81, "isotope": "17O", "quadrupole_coupling_size_MHz": 11.8, "highest_NQR_line_MHz": 3.21}, "O5": {"Vzz_1e21_V_per_m2": 11.9, "asymmetry": 0.12, "isotope": "17O", "quadrupole_coupling_size_MHz": 7.35, "highest_NQR_line_MHz": 2.2}, "O6": {"Vzz_1e21_V_per_m2": 11.7, "asymmetry": 0.14, "isotope": "17O", "quadrupole_coupling_size_MHz": 7.27, "highest_NQR_line_MHz": 2.17}, "N1": {"Vzz_1e21_V_per_m2": -9.08, "asymmetry": 0.23, "isotope": "14N", "quadrupole_coupling_size_MHz": 4.49, "highest_NQR_line_MHz": 3.63}, "N2": {"Vzz_1e21_V_per_m2": -8.67, "asymmetry": 0.47, "isotope": "14N", "quadrupole_coupling_size_MHz": 4.29, "highest_NQR_line_MHz": 3.72}, "N3": {"Vzz_1e21_V_per_m2": -8.79, "asymmetry": 0.35, "isotope": "14N", "quadrupole_coupling_size_MHz": 4.34, "highest_NQR_line_MHz": 3.64}, "S1": {"Vzz_1e21_V_per_m2": 2.54, "asymmetry": 0.46, "isotope": "33S", "quadrupole_coupling_size_MHz": 4.27, "highest_NQR_line_MHz": 2.21}, "S2": {"Vzz_1e21_V_per_m2": 2.42, "asymmetry": 0.07, "isotope": "33S", "quadrupole_coupling_size_MHz": 4.07, "highest_NQR_line_MHz": 2.03}, "Cl": {"Vzz_1e21_V_per_m2": 35.9, "asymmetry": 0.13, "Vzz_axis": "towards a neighbouring C", "isotope": "35Cl", "quadrupole_coupling_size_MHz": 70.9, "highest_NQR_line_MHz": 35.6}}}, "ground_state": {"method": "r²SCAN+rVV10", "program": "dft", "energy_above_hull_meV_per_atom": 289, "magnetic_order": "none"}, "notes_on_the_results": {"notes": ["By Löwdin's projections, Cl's p orbital along the axis of Vzz holds 1.26 electrons, and the two across it 1.93 each on average. These counts move charge from anions to cations, so they compare only between sites with like neighbours, and to about 0.03 electron. In our tests such counts followed large changes of a gradient, but not always those of about 10%.", "Where the asymmetry is near 1, Vzz's sign and axis say little."]}, "run_times": {"this_property": ["r²SCAN+rVV10 single point with electric field gradients (78 atoms, 60 k-points): 35 s on 16 vCPUs (AMD EPYC).", "r²SCAN+rVV10 single point (78 atoms, 60 k-points): 66 s on 16 vCPUs (Intel Xeon).", "Together these used 27 vCPU-minutes."]}}